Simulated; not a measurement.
{"formula": "Ca3Al3NbSi2O14", "space_group": "P321", "property": "surface energy and band edges", "of": {"face": "(0 1 -1 1)", "terminations": ["O, with Ca at 0.18 Å beneath it as cut", "O, with Al at 0.36 Å beneath it as cut"]}, "method": {"name": "r²SCAN on a slab", "program": "dft"}, "notes": ["The cut parts a slightly buckled plane of atoms, and a face that ends in the whole plane can have very different values.", "The cut breaks 8.8 Ca–O (2.36 to 2.84 Å), 4.4 Al–O (1.76 to 1.78 Å), 1.5 Nb–O (1.98 Å) and 1.5 Si–O (1.60 Å) bonds per nm², for the two new faces together.", "The slab's two sides differ, so its energy and stress are their means, and any pair of numbers is in the order of the terminations.", "The slab is bare and stoichiometric. A learned potential (PET-OMat) chose its cut and starting positions, from which r²SCAN relaxed it, with its middle held.", "The remaining notes are on the crystal's structure and ground state.", "In a wide-gap oxide of Ti, V, Nb, Ta, Mo or W, the gap in r²SCAN is typically 0 to 15% below the measured edge of absorption, by our tests."], "caution": "Some of these results are doubtful; see the notes after them.", "structure": {"cell": {"a": 8.011, "c": 4.911}, "sites": [["Ca", "3e", 0.4232, 0, 0], ["Al", "3f", 0.7435, 0, 0.5], ["Nb", "1a", 0, 0, 0], ["Si", "2d", "1/3", "2/3", 0.4558], ["O", "2d", "1/3", "2/3", 0.7812], ["O", "6g", 0.0905, 0.2269, 0.7579], ["O", "6g", 0.155, 0.6835, 0.3197]], "relaxed_in": "r²SCAN", "starting_structure": "a calculated one from the Materials Cloud three-dimensional crystals database, as copied in the data set Massive Atomic Diversity", "slab": {"atoms": 115, "thickness_A": 20.0, "surface_cell": {"a": 8.01, "b": 9.4, "gamma": 115.2}}}, "values": {"mean_surface_energy_J_per_m2": null, "ionisation_energy_eV": null, "electron_affinity_eV": null}, "ground_state": {"method": "r²SCAN", "program": "dft", "energy_above_hull_meV_per_atom": 17, "magnetic_order": "none"}, "notes_on_the_results": {"notes": ["More than 3.5 Å below the face, neighbouring atoms move 0.5 Å against each other as the slab relaxes, so it may no longer be a piece of this crystal. So its figures are unreliable, and none is given as a value."], "on_the_method": {"known_error": "None applies, since it gives no value."}}, "run_times": {"this_property": ["The learned potential PET-OMat, first guess at the structure, which DFT may not use (23 atoms): 12 s on 4 vCPUs (Intel Xeon).", "The learned potential PET-OMat, screening and relaxations of candidate slabs, 5 runs (at most 128 atoms): from 2.2 min (1 face) to 14 min (13 faces) on 16 vCPUs, summing to 24 min.", "r²SCAN relaxation in a fixed cell, 6 runs (cell with vacuum): from 31 s (46 atoms, 8 k-points, 6 steps) to 2.3 min (138 atoms, 4 k-points, 9 steps) on 16 vCPUs (AMD EPYC), summing to 7.3 min.", "r²SCAN single point, 22 runs: from 22 s (23 atoms, 686 k-points) to 9.2 min (138 atoms, 36 k-points, cell with vacuum) on 16 vCPUs (AMD EPYC), summing to 60 min.", "r²SCAN single point, 7 runs: from 12 s (23 atoms, 45 k-points) to 52 s (23 atoms, 108 k-points) on 4 vCPUs (AMD EPYC), summing to 3.5 min.", "r²SCAN single point with band energies, 3 runs (cell with vacuum): from 73 s (69 atoms, 15 k-points, bands at 22 k-points) to 3.3 min (138 atoms, 9 k-points, bands at 14 k-points) on 16 vCPUs (AMD EPYC), summing to 7.4 min.", "r²SCAN single point with band energies, 2 runs (23 atoms, 36 k-points, bands at 1 k-point): 12 to 18 s each on 4 vCPUs (AMD EPYC).", "HSE06 single point with band energies (23 atoms, 36 k-points, bands at 5 k-points): 55 s on 16 vCPUs (Intel Xeon).", "HSE06 single point (46 atoms, 6 k-points, cell with vacuum): 5.7 min on 16 vCPUs (AMD EPYC).", "Together these used 28 vCPU-hours.", "These runs were for 7 cuts of its faces together."]}}